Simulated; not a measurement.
{"formula": "BaCaPb", "space_group": "Pnma", "property": "effective masses", "method": {"name": "r²SCAN without spin–orbit coupling or phonons, as the bare bands' conductivity masses, averaged over each edge's carriers at 300 K", "program": "The DFT code and BoltzTraP2 26.3.1", "known_error": "Without spin–orbit coupling, masses in compounds of Tl, Pb, Bi, Po or At can be far off, and in our tests on two lead chalcogenides were about four times the measured ones or more."}, "notes": ["A carrier's mass is the harmonic mean over directions.", "The distance to the next band is the least at one k-point, among the states within 0.1 eV of the edge.", "Spin–orbit coupling on its heavy atoms can change the masses markedly.", "Coordinates of k are in the reciprocal axes of the conventional cell.", "The remaining notes are on the crystal's structure and ground state.", "The ground state's two gaps alone don't show whether spin–orbit coupling has inverted the bands.", "Without spin–orbit coupling, the gap in r²SCAN of a compound of Pb, Bi or Po can be far wider than the real one, as it is in PbTe and Bi₂Te₃.", "With spin–orbit coupling a gap in r²SCAN is usually too narrow, unless the bands are inverted, so it needn't be nearer the real one than the gap without."], "caution": "Some of these results are doubtful; see the notes after them.", "values": {"electron_mass_mₑ": 0.3, "electron_masses_by_direction_mₑ": {"along b": 0.14, "along c": 0.56, "along a": 0.88}, "electron_density_of_states_mass_mₑ": 0.43, "effective_density_of_conduction_states_at_300_K_per_cm3": 7.2e+18, "conduction_bottom_at": "Γ", "distance_to_the_next_conduction_band_eV": 0.44, "hole_mass_mₑ": 0.77, "hole_masses_by_direction_mₑ": {"along a": 0.52, "along b": 0.59, "along c": 4.0}, "hole_density_of_states_mass_mₑ": 2.1, "effective_density_of_valence_states_at_300_K_per_cm3": 7.6e+19, "valence_top_at": "near k = (0, 0.07, 0.2)", "distance_to_the_next_valence_band_eV": 0.0}, "structure": {"cell": {"a": 8.955, "b": 5.354, "c": 9.745}, "sites": [["Ba", "4c", 0.0208, 0.25, 0.1816], ["Ca", "4c", 0.144, 0.25, 0.5724], ["Pb", "4c", 0.2758, 0.25, 0.8927]], "relaxed_in": "r²SCAN", "starting_structure": "a calculated one from the Materials Project"}, "ground_state": {"method": "r²SCAN", "program": "dft", "energy_above_hull_meV_per_atom": 0, "magnetic_order": "none"}, "notes_on_the_results": {"notes": ["Spin–orbit coupling may invert these bands, which would make these masses false."]}, "run_times": {"this_property": ["r²SCAN single point with band energies, 6 runs (12 atoms, 54 k-points): from 13 s (bands at 35 k-points) to 27 s (bands at 320 k-points) on 16 vCPUs (AMD EPYC), summing to 2.1 min.", "r²SCAN single point with band energies (12 atoms, 54 k-points, bands at 2 k-points): 18 s on 4 vCPUs (AMD EPYC).", "BoltzTraP2, band interpolation and Boltzmann transport (12 atoms, 8 bands, 593 irreducible k-points): 18 s on 4 vCPUs (AMD EPYC).", "Together these used 36 vCPU-minutes."]}}